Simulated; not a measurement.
{"formula": "MnVCl4", "space_group": "Imma", "property": "band gap", "method": {"name": "HSE06, without phonons or spin–orbit coupling", "program": "dft", "known_error": "In our tests on 44 magnetic insulators of 3d metals, HSE06 missed the measured gap, mostly an edge of absorption, by 0.7 eV on average, and was usually too wide."}, "notes": ["Whether the gap is direct is judged in the zone of the magnetic cell, which is twice as large as the crystal's primitive cell and folds its bands.", "Excitations within a partly filled d shell can absorb light far below this gap.", "The remaining notes are on the crystal's structure and ground state.", "r²SCAN+U can choose the wrong magnetic order, or give one to a crystal that really has none."], "caution": "The crystal's structure or ground state is in some doubt; see the notes after the results.", "structure": {"cell": {"a": 7.232, "b": 7.42, "c": 10.395}, "sites": [["Mn", "4a", 0, 0, 0], ["V", "4c", 0.25, 0.25, 0.25], ["Cl", "8h", 0, 0.0157, 0.2451], ["Cl", "8i", 0.2416, 0.25, 0.0089]], "relaxed_in": "r²SCAN+U (U = 1.7 eV on Mn and 1 eV on V)", "starting_structure": "a calculated one from the Alexandria database"}, "values": {"band_gap_eV": 3.88, "gap_type": "direct", "least_direct_gap_eV": 3.88, "sizes_of_the_largest_moments_within_atomic_spheres_μB": {"Mn": 4.51, "V": 2.5}}, "ground_state": {"method": "r²SCAN+U", "program": "dft", "energy_above_hull_meV_per_atom": 1, "band_gap_eV": 3.08, "magnetic_order": "antiferromagnetic", "kind_of_order_is_decided_in_this_method": false}, "notes_on_the_results": {"notes": ["The remaining notes are on the crystal's structure and ground state.", "The magnetic order is undecided, since the lowest states are too close to rank with confidence.", "In its magnetic order, a distortion shifts atoms by up to 0.02 Å, which is averaged out in the structure that is given."]}, "run_times": {"this_property": ["HSE06 single point with band energies (24 atoms, 12 k-points, bands at 6 k-points, spin-polarised): 75 s on 16 vCPUs (Intel Xeon)."]}}